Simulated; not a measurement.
{"material": "HfO2 with Ca on 3.12% of the cation sites, compensating vacancies on 1.56% of the O sites and uncompensated vacancies on 1.56% of the O sites, stress-free", "wanted": "its permittivity, stiffness and piezoelectric constants", "series": ["HfO2 with 1 Ca on cation sites, 1 anion vacancy and n uncompensated anion vacancies, in a cell of 32 formula units, stress-free: the number n changes", "Fluorite oxides with 1 Ca on cation sites, 1 anion vacancy and 1 uncompensated anion vacancy, in a cell of 32 formula units, stress-free: the host changes", "HfO2 with 1 X on cation sites, 1 anion vacancy and 1 uncompensated anion vacancy, in a cell of 32 formula units, stress-free: the element X changes"], "method": "Plane-wave PAW DFT in our DFT code, at 0 K, in a neutral periodic cell of 32 formula units, Hf31CaO62, with a smooth cutoff centred at 570 eV (510 in HSE06). Structures were searched with the learned potential PET-MAD, and relaxed on the forces of r²SCAN+rVV10. The cations are in one fixed quasi-random arrangement. Vacancies and guest anions are on the lowest sites that a search of each stress-free phase found. The search for the tetragonal phase leans against forms in which Hf and Zr lose their eighth bond, so such a form can lie lower. The cell's edges are relaxed and its angles held, but for the monoclinic one. Values in r²SCAN, PBEsol, LDA and HSE06 are each relaxed again in that functional, on its own lattice. Gaps are between the last filled and the first empty level on four k-points that include Γ, after a search for lower electronic states. Optical permittivities and Born charges are by perturbation theory, on k-points that our DFT code refines. The ions' harmonic response, the stiffness and the Berry phases are by finite differences on the k-point (¼, ¼, ¼), and in HSE06 on those four points.", "definitions": "Permittivities are relative and at fixed strain, stiffnesses are at fixed field, and piezoelectric constants are the proper ones. All are those of one domain, with no part from moving walls, hopping defects or a change of phase. Axes 1, 2 and 3 are x, y and z, which lie along or near each cell's a, b and c. In the polar phase a is the long axis, and c points along the polarisation as counted from the fluorite structure. The tetragonal phase has a cell like the fluorite's, and its fourfold axis is that of its largest shift, which is usually a. d33f is along c, with the plane across it clamped. A mean is a third of the trace. The effective polar frequency is that at which one vibration with all the Born charges' strength would give the ions' part of the permittivity. The shifts are means along axis 3, for a field or a strain along it, and linearity is tested only there. Coordinations are Hoppe's effective ones.", "known_errors": ["Mean errors of r²SCAN+rVV10 against measurements at room temperature, with marks that were set beforehand: monoclinic and polar fluorites' static permittivity, 17% on 4 values (mark 25%); bulk yttria-stabilised zirconia's static permittivity, 21% on 4 values (mark 20%) and 44% on 1 change with doping, which misses; doped tetragonal and cubic films' static permittivity, 41% on 6 values (mark 25%), which misses; yttria-stabilised zirconia's optical permittivity, 9% on 1 value (mark 10%).", "For HfO2 and its alloys alone, the sizes were off by these amounts: static permittivity −31 to +145% (8 values).", "For ZrO2 and its alloys alone, the sizes were off by these amounts: static permittivity −11 to +27% (6 values); optical permittivity +9% (1 value).", "Laboratories differ by up to about half on these permittivities. Stiffnesses, piezoelectric constants, strained films and uncompensated vacancies weren't checked against measurements.", "Against denser k-meshes, in one or two doped cells, the semilocal permittivities, stiffnesses and e33 moved by 0.2% at most, and the shears' e by under 2%, but the one k-point splits tetragonal HfO2's two equal principal values by up to 6%.", "In 16 polar cells VASP, along our DFT code's patterns of shifts, differed on average by 2.9% in the ions' part of ε33, 3.7% in e33 and 0.6% in C33.", "In 3 doped hafnias, the standard deviation between two or three quasi-random arrangements was 0 to 2% in the monoclinic phase's mean static permittivity, 1 to 5% in the polar one's, 18 to 39% in the tetragonal one's and 7 to 43% in e33.", "In 5 doped zirconias, the standard deviation between two or three quasi-random arrangements was 0 to 1% in the monoclinic phase's mean static permittivity, 1 to 10% in the polar one's, 2 to 7% in the tetragonal one's and 3 to 32% in e33."], "doubts": ["Some of these results are doubtful; see the notes after them."], "phases": {"polar orthorhombic (Pca2₁)": {"mean_static_permittivity": {"r²SCAN+rVV10": 21.0, "r²SCAN": 21.6, "PBEsol": 22.3, "LDA": 21.2, "HSE06": 20.9}, "static_permittivity_11_22_33": {"r²SCAN+rVV10": [18.7, 22.3, 22.0], "r²SCAN": [19.1, 23.1, 22.6], "PBEsol": [19.9, 24.2, 23.0], "LDA": [18.9, 23.0, 21.8], "HSE06": [18.4, 22.1, 22.1]}, "mean_optical_permittivity": {"r²SCAN+rVV10": 4.83, "r²SCAN": 4.81, "PBEsol": 5.26, "LDA": 5.29, "HSE06": 4.5}, "e33_C_per_m2": {"r²SCAN+rVV10": -1.38, "r²SCAN": -1.24, "PBEsol": -1.31, "LDA": -1.47, "HSE06": -1.22}, "e31_C_per_m2": {"r²SCAN+rVV10": -1.25, "r²SCAN": -1.48, "PBEsol": -1.22, "LDA": -0.96, "HSE06": -1.5}, "e32_C_per_m2": {"r²SCAN+rVV10": -1.36, "r²SCAN": -1.34, "PBEsol": -1.31, "LDA": -1.28, "HSE06": -1.28}, "e15_C_per_m2": {"r²SCAN+rVV10": -0.17, "r²SCAN": -0.23, "PBEsol": -0.17, "LDA": -0.1, "HSE06": -0.25}, "e24_C_per_m2": {"r²SCAN+rVV10": 0.62, "r²SCAN": 0.61, "PBEsol": 0.67, "LDA": 0.71, "HSE06": 0.53}, "d33_pm_per_V": {"r²SCAN+rVV10": -2.4, "r²SCAN": -1.8, "PBEsol": -2.3, "LDA": -2.9, "HSE06": -1.7}, "d31_pm_per_V": {"r²SCAN+rVV10": -1.7, "r²SCAN": -2.8, "PBEsol": -1.8, "LDA": -0.6, "HSE06": -3.0}, "d32_pm_per_V": {"r²SCAN+rVV10": -2.0, "r²SCAN": -1.8, "PBEsol": -2.0, "LDA": -2.0, "HSE06": -1.6}, "d15_pm_per_V": {"r²SCAN+rVV10": -2.0, "r²SCAN": -2.8, "PBEsol": -2.0, "LDA": -1.0, "HSE06": -3.0}, "d24_pm_per_V": {"r²SCAN+rVV10": 6.8, "r²SCAN": 6.8, "PBEsol": 7.9, "LDA": 8.0, "HSE06": 5.8}, "d33f_pm_per_V": {"r²SCAN+rVV10": -3.57, "r²SCAN": -3.17, "PBEsol": -3.53, "LDA": -3.82, "HSE06": -3.06}, "C11_C22_C33_GPa": {"r²SCAN+rVV10": [389, 392, 387], "r²SCAN": [369, 391, 389], "PBEsol": [372, 373, 370], "LDA": [406, 391, 383], "HSE06": [362, 398, 395]}, "C23_C13_C12_GPa": {"r²SCAN+rVV10": [130, 120, 154], "r²SCAN": [129, 111, 144], "PBEsol": [127, 118, 149], "LDA": [135, 135, 167], "HSE06": [129, 107, 141]}, "C44_C55_C66_GPa": {"r²SCAN+rVV10": [92, 89, 126], "r²SCAN": [90, 84, 121], "PBEsol": [85, 83, 118], "LDA": [89, 92, 127], "HSE06": [92, 82, 121]}, "Hill_bulk_and_shear_moduli_GPa": {"r²SCAN+rVV10": [219, 111], "r²SCAN": [213, 108], "PBEsol": [211, 104], "LDA": [228, 110], "HSE06": [212, 109]}, "gap_eV": {"r²SCAN+rVV10": 1.85, "r²SCAN": 1.9, "PBEsol": 1.58, "LDA": 1.5, "HSE06": 2.57}, "lattice_constants_A": {"r²SCAN+rVV10": [5.231, 5.017, 5.056], "r²SCAN": [5.246, 5.03, 5.072], "PBEsol": [5.228, 5.016, 5.055], "LDA": [5.182, 4.976, 5.01], "HSE06": [5.245, 5.034, 5.075]}, "what_explains_them_in_r²SCAN+rVV10": {"volume_per_cation_site_A3": 33.18, "density_g_per_cm3": 10.269, "by_element": {"Ca": {"coordination": 5.9, "bond_A": 2.289, "bader_charge_e": 1.58, "mean_born_charge_e": 2.61, "shift_against_O_pm_per_MV_per_cm": 0.82, "shift_against_O_pm_per_percent_of_strain": -2.0}, "Hf": {"coordination": 6.6, "bond_A": 2.127, "bader_charge_e": 2.69, "mean_born_charge_e": 5.12, "shift_against_O_pm_per_MV_per_cm": 0.72, "shift_against_O_pm_per_percent_of_strain": -1.02}, "O": {"coordination": 3.4, "bond_A": 2.129, "bader_charge_e": -1.37, "mean_born_charge_e": -2.6}}, "largest_shear_stress_that_the_held_shape_leaves_GPa": 0.3, "anions'_mean_polar_shift_A": 0.279, "vacancies'_and_guest_anions'_sites": [{"what": "anion vacancy", "bonded_sites": ["Hf", "Hf", "Hf", "Hf"], "nearest_dopant_A": 5.6, "nearest_vacancy_A": 4.2}, {"what": "anion vacancy", "bonded_sites": ["Ca", "Hf", "Hf"], "nearest_dopant_A": 2.0, "nearest_vacancy_A": 4.2}], "effective_polar_frequency_per_cm": 309, "ions'_part_of_the_permittivity_33": {"linear": 17.2, "between fields of ±1 MV/cm": 17.2}, "with_the_ions_clamped": {"e33_C_per_m2": 0.57, "C33_GPa": 438}, "ions'_part_of_e33_C_per_m2": {"linear": -1.96, "between strains of ±0.5%": -1.96}}}, "tetragonal (P4₂/nmc)": {"mean_static_permittivity": {"r²SCAN+rVV10": 32.3, "r²SCAN": 34.5, "PBEsol": 35.5, "LDA": 33.9, "HSE06": 33.3}, "static_permittivity's_principal_values": {"r²SCAN+rVV10": [21.4, 35.9, 39.7], "r²SCAN": [21.9, 37.3, 44.2], "PBEsol": [23.2, 39.7, 43.6], "LDA": [21.8, 35.2, 44.8], "HSE06": [21.9, 35.2, 42.9]}, "mean_optical_permittivity": {"r²SCAN+rVV10": 4.82, "r²SCAN": 4.79, "PBEsol": 5.25, "LDA": 5.3, "HSE06": 4.5}, "Hill_bulk_and_shear_moduli_GPa": {"r²SCAN+rVV10": [209, 73]}, "gap_eV": {"r²SCAN+rVV10": 1.73, "r²SCAN": 1.77, "PBEsol": 1.39, "LDA": 1.29, "HSE06": 2.43}, "lattice_constants_A": {"r²SCAN+rVV10": [5.158, 5.063, 5.072], "r²SCAN": [5.187, 5.073, 5.083], "PBEsol": [5.157, 5.061, 5.07], "LDA": [5.099, 5.019, 5.026], "HSE06": [5.183, 5.074, 5.084]}, "share_of_Hf_and_Zr_with_eight_bonds_of_those_that_vacancies_allow": {"r²SCAN+rVV10": 0.43, "r²SCAN": 0.43, "PBEsol": 0.43, "LDA": 0.56, "HSE06": 0.43}, "what_explains_them_in_r²SCAN+rVV10": {"volume_per_cation_site_A3": 33.12, "density_g_per_cm3": 10.287, "by_element": {"Ca": {"coordination": 6.6, "bond_A": 2.354, "bader_charge_e": 1.59, "mean_born_charge_e": 2.54, "shift_against_O_pm_per_MV_per_cm": 1.32}, "Hf": {"coordination": 6.5, "bond_A": 2.132, "bader_charge_e": 2.69, "mean_born_charge_e": 5.15, "shift_against_O_pm_per_MV_per_cm": 1.38}, "O": {"coordination": 3.4, "bond_A": 2.136, "bader_charge_e": -1.37, "mean_born_charge_e": -2.62}}, "largest_shear_stress_that_the_held_shape_leaves_GPa": 1.6, "anions'_mean_tetragonal_shift_along_a_b_c_A": [0.26, 0.03, 0.0], "vacancies'_and_guest_anions'_sites": [{"what": "anion vacancy", "bonded_sites": ["Ca", "Hf", "Hf", "Hf"], "nearest_dopant_A": 2.1, "nearest_vacancy_A": 6.0}, {"what": "anion vacancy", "bonded_sites": ["Hf", "Hf", "Hf", "Hf"], "nearest_dopant_A": 4.1, "nearest_vacancy_A": 6.0}], "effective_polar_frequency_per_cm": 236, "ions'_part_of_the_permittivity_33": {"linear": 32.9, "between fields of ±1 MV/cm": 33.2}}}, "monoclinic (P2₁/c)": {"mean_static_permittivity": {"r²SCAN+rVV10": 17.2, "r²SCAN": 17.6, "PBEsol": 18.2, "LDA": 17.5, "HSE06": 16.9}, "static_permittivity's_principal_values": {"r²SCAN+rVV10": [14.3, 18.0, 19.3], "r²SCAN": [14.7, 18.3, 19.7], "PBEsol": [15.2, 19.0, 20.5], "LDA": [14.4, 18.2, 19.7], "HSE06": [14.4, 17.5, 18.8]}, "mean_optical_permittivity": {"r²SCAN+rVV10": 4.69, "r²SCAN": 4.65, "PBEsol": 5.08, "LDA": 5.13, "HSE06": 4.35}, "Hill_bulk_and_shear_moduli_GPa": {"r²SCAN+rVV10": [186, 97]}, "gap_eV": {"r²SCAN+rVV10": 2.06, "r²SCAN": 2.11, "PBEsol": 1.78, "LDA": 1.69, "HSE06": 2.76}, "lattice_constants_A": {"r²SCAN+rVV10": [5.268, 5.099, 5.184], "r²SCAN": [5.3, 5.122, 5.183], "PBEsol": [5.277, 5.104, 5.178], "LDA": [5.221, 5.055, 5.142], "HSE06": [5.307, 5.135, 5.176]}, "what_explains_them_in_r²SCAN+rVV10": {"angles_deg": [90.0, 90.0, 99.2], "volume_per_cation_site_A3": 34.36, "density_g_per_cm3": 9.916, "by_element": {"Ca": {"coordination": 5.9, "bond_A": 2.265, "bader_charge_e": 1.57, "mean_born_charge_e": 2.64, "shift_against_O_pm_per_MV_per_cm": 0.49}, "Hf": {"coordination": 6.5, "bond_A": 2.122, "bader_charge_e": 2.68, "mean_born_charge_e": 5.05, "shift_against_O_pm_per_MV_per_cm": 0.5}, "O": {"coordination": 3.4, "bond_A": 2.126, "bader_charge_e": -1.36, "mean_born_charge_e": -2.57}}, "largest_shear_stress_that_the_held_shape_leaves_GPa": 0.3, "vacancies'_and_guest_anions'_sites": [{"what": "anion vacancy", "bonded_sites": ["Hf", "Hf", "Hf", "Hf"], "nearest_dopant_A": 6.0, "nearest_vacancy_A": 4.2}, {"what": "anion vacancy", "bonded_sites": ["Ca", "Hf", "Hf"], "nearest_dopant_A": 2.1, "nearest_vacancy_A": 4.2}], "effective_polar_frequency_per_cm": 345, "ions'_part_of_the_permittivity_33": {"linear": 13.2, "between fields of ±1 MV/cm": 13.2}}}}, "changes": {"from": "HfO2 with Ca on 3.12% of the cation sites and compensating vacancies on 1.56% of the O sites, stress-free", "the polar phase's mean static permittivity": {"r²SCAN+rVV10": 0.2, "r²SCAN": 0.1, "PBEsol": 0.1, "LDA": 0.2, "HSE06": 0.1, "methods_agree_on_the_sign": "too close to tell"}, "the polar phase's e33, in C/m²": {"r²SCAN+rVV10": -0.08, "r²SCAN": -0.07, "PBEsol": -0.09, "LDA": -0.11, "HSE06": -0.05, "methods_agree_on_the_sign": "yes"}, "the polar phase's d33 with its plane clamped, in pm/V": {"r²SCAN+rVV10": -0.3, "r²SCAN": -0.23, "PBEsol": -0.31, "LDA": -0.38, "HSE06": -0.16, "methods_agree_on_the_sign": "yes"}, "the tetragonal phase's mean static permittivity": {"r²SCAN+rVV10": -29.1, "r²SCAN": -0.1, "PBEsol": -31.2, "LDA": -24.2, "HSE06": 1.3, "methods_agree_on_the_sign": "no", "note": "In at least one method the other case's tetragonal cell is far from its pure phase."}, "the monoclinic phase's mean static permittivity": {"r²SCAN+rVV10": 0.1, "r²SCAN": 0.1, "PBEsol": 0.2, "LDA": 0.3, "HSE06": 0.1, "methods_agree_on_the_sign": "too close to tell"}}, "r²SCAN+rVV10_structure_of_the_polar_phase": {"cell_A": [[10.463, 0.0, 0.0], [0.0, 10.033, 0.0], [0.0, 0.0, 10.113]], "fractional_positions": {"Ca": "0.9881 0.9932 0.9960", "Hf": "0.9823 0.9904 0.5012; 0.0148 0.7598 0.7528; 0.0146 0.7596 0.2493; 0.9838 0.4876 0.9978; 0.9817 0.4952 0.5036; 0.0144 0.2587 0.7458; 0.0114 0.2674 0.2665; 0.7675 0.9890 0.7498; 0.7683 0.9905 0.2481; 0.7359 0.7609 0.0021; 0.7332 0.7600 0.5001; 0.7648 0.4901 0.7508; 0.7657 0.4929 0.2485; 0.7321 0.2548 0.0007; 0.7304 0.2567 0.5000; 0.4818 0.9897 0.0028; 0.4820 0.9890 0.5003; 0.5169 0.7573 0.7511; 0.5159 0.7588 0.2511; 0.4868 0.4944 0.9984; 0.4823 0.4914 0.4999; 0.5170 0.2567 0.7488; 0.5168 0.2575 0.2502; 0.2634 0.9860 0.7534; 0.2640 0.9896 0.2523; 0.2325 0.7584 0.0008; 0.2317 0.7577 0.5000; 0.2648 0.4928 0.7497; 0.2655 0.4907 0.2460; 0.2552 0.2657 0.9824; 0.2343 0.2574 0.4996", "O": "0.8640 0.8487 0.8705; 0.8817 0.8529 0.6238; 0.8673 0.8565 0.3772; 0.8738 0.8429 0.1308; 0.9348 0.5844 0.8181; 0.8143 0.5898 0.5711; 0.9326 0.5888 0.3212; 0.8150 0.5837 0.0651; 0.8662 0.3512 0.8758; 0.8805 0.3549 0.6247; 0.8654 0.3558 0.3777; 0.8896 0.3524 0.1270; 0.9296 0.0912 0.7974; 0.8112 0.0855 0.5608; 0.9372 0.0891 0.3149; 0.8163 0.0977 0.0781; 0.6151 0.8951 0.8766; 0.6306 0.8933 0.6259; 0.6159 0.8941 0.3760; 0.6304 0.8975 0.1259; 0.6809 0.6570 0.8201; 0.5646 0.6601 0.5680; 0.6833 0.6600 0.3189; 0.5659 0.6620 0.0706; 0.6114 0.3916 0.8741; 0.6317 0.3946 0.6247; 0.6158 0.3952 0.3747; 0.6362 0.3930 0.1248; 0.6801 0.1568 0.8210; 0.5636 0.1589 0.5705; 0.6819 0.1603 0.3201; 0.5622 0.1594 0.0706; 0.3701 0.8532 0.8762; 0.3809 0.8548 0.6274; 0.3665 0.8532 0.3767; 0.3832 0.8552 0.1262; 0.4329 0.5848 0.8177; 0.3160 0.5890 0.5672; 0.4322 0.5868 0.3162; 0.3148 0.5858 0.0679; 0.3821 0.3541 0.6288; 0.3649 0.3541 0.3722; 0.3894 0.3553 0.1171; 0.4219 0.1007 0.8314; 0.3143 0.0898 0.5730; 0.4317 0.0894 0.3213; 0.3039 0.0896 0.0717; 0.1257 0.8863 0.8707; 0.1303 0.8966 0.6246; 0.1158 0.8936 0.3770; 0.1375 0.8855 0.1311; 0.1816 0.6564 0.8212; 0.0656 0.6612 0.5713; 0.1840 0.6571 0.3210; 0.0690 0.6494 0.0747; 0.1233 0.3927 0.8758; 0.1328 0.3945 0.6242; 0.1163 0.3999 0.3763; 0.1348 0.3608 0.1220; 0.1749 0.1551 0.8291; 0.0640 0.1645 0.5629; 0.1794 0.1599 0.3180"}}, "notes_on_the_results": {"doubts": ["In every method the tetragonal cell has distorted with the cell's own period, and only 43 to 56% of the Hf and Zr that could have eight bonds keep them. That can halve its permittivity."]}, "run_times": ["one phase's search with PET-MAD, and its r²SCAN+rVV10 relaxations in our DFT code, 6 runs (95 atoms): 601 to 2,834 s each on 4 vCPUs (AMD EPYC).", "r²SCAN+rVV10 single points in our DFT code with a vacancy on each distinct site, and relaxations with steps from PET-MAD, 3 runs (94 atoms): 2,359 to 6,869 s each on 8 vCPUs (Intel Xeon).", "r²SCAN+rVV10 relaxations and responses to fields and strains, for 3 phases, in our DFT code (94 atoms): 7,065 s on 16 vCPUs (Intel Xeon).", "the phases relaxed again in r²SCAN, in our DFT code, with steps from PET-MAD (94 atoms): 442 s on 8 vCPUs (Intel Xeon).", "r²SCAN relaxations and responses to fields and strains, for 3 phases, in our DFT code (94 atoms): 2,301 s on 16 vCPUs (AMD EPYC).", "the phases relaxed again in PBEsol, in our DFT code, with steps from PET-MAD (94 atoms): 657 s on 8 vCPUs (Intel Xeon).", "PBEsol relaxations and responses to fields and strains, for 3 phases, in our DFT code (94 atoms): 1,779 s on 16 vCPUs (Intel Xeon).", "the phases relaxed again in LDA, in our DFT code, with steps from PET-MAD (94 atoms): 174 s on 8 vCPUs (Intel Xeon).", "LDA relaxations and responses to fields and strains, for 3 phases, in our DFT code (94 atoms): 6,583 s on 16 vCPUs (Intel Xeon).", "HSE06 relaxations and responses to fields and strains, for 3 phases, in our DFT code (94 atoms): 597 s on one H100."]}